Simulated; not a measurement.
{"material": "amorphous Zn₇₄Mg₁₅Ge₁₁ oxide", "nominal_atomic_percent": {"Ge": 5.21, "Mg": 7.11, "O": 52.61, "Zn": 35.07}, "how_its_cells_were_made": "The learned potential PET-MAD-S 1.6 cooled 6 melts of about 99 atoms (starting temperature 2400 to 2600 K) at 52 to 56 K/ps, with its pressure corrected to DFT's, to 45% of their starting temperature, and then to 300 K in a few ps. VASP, in r²SCAN+rVV10 without spin, then relaxed each glass's atoms and volume at 0 K. Springs kept the hot anions from pairing. So fast a quench leaves more disorder than a real glass has, and the composition may really crystallise or unmix.", "cell": "Number 4 of 6. One cell's values scatter about the glass's.", "atoms_in_the_cell": {"Ge": 5, "Mg": 7, "O": 51, "Zn": 34}, "structure": {"method": "A learned potential's quench, last relaxed in r²SCAN+rVV10 by our DFT code.", "cubic_cell_side_angstrom": 10.701, "positions_angstrom": {"Ge": [[1.05, 2.22, 8.67], [7.85, 2.43, 0.79], [5.93, 10.67, 9.18], [3.22, 4.91, 1.3], [8.34, 5.98, 4.07]], "Mg": [[6.48, 0.75, 6.09], [8.43, 6.43, 6.76], [6.44, 3.63, 5.73], [9.24, 9.28, 4.9], [9.5, 0.68, 9.64], [4.11, 3.53, 4.37], [4.6, 7.69, 10.36]], "O": [[7.88, 4.96, 5.44], [4.21, 4.85, 2.73], [8.11, 8.52, 1.43], [0.62, 7.55, 1.81], [4.92, 7.82, 2.45], [8.98, 7.84, 8.27], [8.37, 5.18, 8.49], [8.62, 7.47, 4.89], [3.87, 1.83, 3.3], [6.84, 3.85, 0.78], [5.63, 4.19, 8.25], [8.41, 2.31, 9.84], [6.67, 7.27, 7.34], [10.65, 1.0, 7.89], [3.02, 0.36, 0.44], [10.33, 5.57, 6.34], [10.08, 2.22, 4.97], [4.21, 7.34, 8.48], [0.68, 6.67, 9.28], [6.95, 6.03, 3.0], [5.38, 1.6, 9.39], [2.28, 3.77, 5.09], [5.61, 0.0, 4.46], [7.71, 10.41, 9.33], [3.13, 6.6, 0.69], [2.75, 9.6, 3.09], [5.68, 10.2, 7.5], [2.15, 6.36, 6.82], [7.58, 2.35, 6.8], [6.92, 1.05, 1.43], [0.66, 3.8, 8.14], [0.32, 8.98, 5.75], [4.94, 5.18, 5.46], [2.03, 0.49, 5.5], [1.07, 1.73, 2.72], [1.57, 9.29, 8.64], [2.76, 1.95, 8.52], [1.44, 4.66, 1.45], [6.17, 6.5, 10.55], [9.7, 5.09, 3.44], [9.27, 2.53, 1.8], [10.07, 10.08, 3.32], [1.94, 6.78, 4.02], [5.46, 9.49, 10.4], [3.89, 3.86, 0.06], [4.91, 2.22, 6.04], [6.29, 3.06, 3.87], [4.49, 7.96, 5.26], [10.37, 9.85, 10.6], [8.24, 10.39, 6.13], [0.55, 1.83, 10.31]], "Zn": [[0.5, 2.87, 1.27], [4.65, 9.25, 3.75], [3.3, 6.33, 5.31], [1.22, 9.81, 4.19], [6.15, 4.27, 2.48], [7.85, 9.23, 7.6], [5.33, 6.6, 4.02], [9.69, 4.03, 5.28], [4.49, 2.6, 7.83], [6.64, 7.35, 1.57], [10.48, 8.48, 9.2], [1.09, 6.49, 0.34], [7.19, 9.96, 0.71], [2.69, 0.73, 2.27], [9.87, 1.28, 3.17], [2.7, 7.79, 2.43], [9.23, 1.36, 6.5], [3.7, 1.93, 10.39], [0.63, 5.91, 2.99], [10.25, 5.37, 8.45], [7.61, 3.4, 8.42], [5.65, 4.63, 10.13], [9.98, 8.97, 1.67], [0.68, 7.12, 5.7], [1.23, 10.25, 7.0], [5.06, 8.43, 7.01], [1.52, 4.55, 6.58], [1.51, 10.41, 10.34], [1.38, 2.19, 4.61], [2.31, 7.47, 8.36], [5.21, 5.88, 7.38], [5.8, 1.38, 3.05], [3.86, 0.87, 5.08], [7.48, 6.82, 9.19]]}}, "density": {"method": "The volume that VASP's r²SCAN+rVV10 gave after the learned potential's quench.", "known_error": "It was 4% from the measured density (root mean square) in 45 oxide glasses and dense films.", "g_per_cm3": 4.84}, "thermal_conductivity": {"method": "Calculated by the harmonic theory of Allen and Feldman, in r²SCAN+rVV10 without spin, by our plane-wave PAW DFT code. That relaxed the cell's atoms again at its volume, to 0.003 eV/Å, and found its force constants by perturbation theory, at 500 eV and Γ. They were interpolated to 4×4×4 wavevectors, with the long-ranged forces of the Born charges. A mode's diffusivity sums its couplings to the others by the heat flux, and we gave that sum's delta function a Gaussian's standard deviation of 1 meV, which is four spacings of the lower half of the modes. The modes have Bose–Einstein statistics, and the structure is frozen at every temperature. Anharmonicity, the long free paths of sound waves, any electrons' heat and a film's interfaces are left out.", "known_error": "It usually reads low, and it failed its check on films. For about 55 bulk oxide glasses at room temperature, it gave a median 0.8 of the measured value, and 0.65 to 1.1 for eight in ten. About a quarter of those were measured as diffusivities, which we multiplied by our own heat capacities. For 19 oxide and nitride films the median was 0.8 too, but that range was 0.5 to 1.6, and it predicted the changes between one laboratory's films no better than assuming none. In–Zn and In–Ga–Zn oxides read 0.45 to 0.75, and no oxide of Hf or Zr could be checked. Other temperatures are nearly unchecked, and the cold values can be much lower still, as Si₃N₄'s was at 100 K.", "at_300_k_w_per_m_k": 0.665, "along_x_y_and_z_at_300_k_w_per_m_k": [0.682, 0.683, 0.63], "by_temperature_w_per_m_k": {"100 K": 0.397, "150 K": 0.509, "200 K": 0.583, "250 K": 0.632, "300 K": 0.665, "400 K": 0.705, "500 K": 0.727, "600 K": 0.739}}, "dielectric_response": {"method": "Perturbation theory in r²SCAN+rVV10 by our DFT code, on a shifted 2×2×2 mesh, with the ions' part from the harmonic modes at Γ. One soft mode can dominate that part in a cell.", "known_error": "These weren't themselves checked against measurements. In 356 oxide cells both constants were a median 2% above those of a method in VASP, whose static constant erred by about 25% against measured oxides. That one was 1.6 to 1.8 times too high for five of nine films with much La or Zr, and only 0.4 to 0.6 of the four highest measured constants, those of Nb₂O₅, SrTa₂O₆, LaLuO₃ and a bismuth borate.", "electronic_dielectric_constant": 3.68, "static_dielectric_constant": 9.92, "mean_born_charges_e": {"Ge": 3.13, "Mg": 2.05, "O": -1.93, "Zn": 2.02}}, "run_times": ["r²SCAN+rVV10 relaxation, perturbation theory with a field and Allen–Feldman sums in our DFT code (97 atoms): 573 s on 16 vCPUs (AMD EPYC)."]}